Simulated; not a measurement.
{"formula": "BaHo2PdO5", "space_group": "P4/mbm", "property": "surface energy and band edges", "of": {"face": "(1 0 1)", "termination": "Ho, with O at 0.23 Å beneath it as cut"}, "method": {"name": "r²SCAN on a slab, with HSE06 for the band edges that are marked so", "program": "our DFT code", "known_error": "In our tests on ten faces, ionisation energies were on average 0.4 eV off in HSE06 and 0.8 in r²SCAN, and up to 1.1 and 1.7 too low (MgO), and seven faces' affinities 0.3 and 0.4 eV off on average, and up to 0.9 and 1.2; the surface energy is untested."}, "notes": ["The band edges are the crystal's own, and leave out the face's states in the gap.", "The cut breaks 14.1 Ho–O (2.21 to 2.48 Å), 10.6 Ba–O (2.92 to 2.93 Å) and 3.5 Pd–O (2.00 Å) bonds per nm², for the two new faces together.", "The band edges leave out the 4f levels of Ho, which may really lie in the gap and set the ionisation energy or the affinity.", "The slab is bare and stoichiometric. A learned potential (PET-OMat) chose its cut and starting positions, from which r²SCAN relaxed it, with its middle held. A reconstruction may have been missed.", "The remaining notes are on the crystal's structure and ground state.", "Ho is calculated as trivalent, with its 4f electrons held in the core, so their moment and levels are left out. Its PAW file is pslibrary's, regenerated with an added f projector that was set by agreement with VASP.", "The gap in r²SCAN is usually too narrow, but the 4f levels that are left out, above all Pr's and Tb's, can really lie inside a wide gap, and make the real one narrower still."], "values": {"surface_energy_J_per_m2": 1.37, "ionisation_energy_eV": 4.23, "electron_affinity_eV": 1.76, "ionisation_energy_hse06_eV": 4.87, "electron_affinity_hse06_eV": 1.02, "gap_at_face_eV": 1.06, "empty_surface_states_below_conduction_bottom_eV": 1.4, "tensile_surface_stress_averaged_over_directions_N_per_m": 0.4, "outer_atoms_move_out_from_slab_middle_A": {"Ho": -0.31}}, "structure": {"cell": {"a": 6.48, "c": 5.847}, "sites": [["Ba", "2a", 0, 0, 0], ["Ho", "4h", 0.1731, 0.6731, 0.5], ["Pd", "2d", 0, 0.5, 0], ["O", "2b", 0, 0, 0.5], ["O", "8k", 0.3592, 0.8592, 0.2603]], "relaxed_in": "r²SCAN", "starting_structure": "a measured one from the Crystallography Open Database", "slab": {"atoms": 90, "thickness_A": 21.7, "surface_cell": {"a": 6.48, "b": 8.73, "gamma": 90.0}}}, "ground_state": {"method": "r²SCAN", "program": "our DFT code", "energy_above_hull_meV_per_atom": 3, "magnetic_order_without_4f_moments": "none"}, "run_times": {"this_property": ["The learned potential PET-OMat, first guess at the structure, which DFT may not use (18 atoms): 9 s on 4 vCPUs (AMD EPYC).", "The learned potential PET-OMat, screening and relaxations of candidate slabs, 3 runs (at most 128 atoms): from 2.6 min (1 face) to 7.2 min (12 faces) on 16 vCPUs (AMD EPYC), summing to 13 min.", "Our DFT code, r²SCAN relaxation in a fixed cell, 6 runs (cell with vacuum): from 36 s (54 atoms, 6 k-points, 7 steps) to 2.6 min (180 atoms, 4 k-points, 7 steps) on 16 vCPUs (AMD EPYC), summing to 8.5 min.", "Our DFT code, r²SCAN single point, 8 runs (cell with vacuum): from 22 s (72 atoms, 4 k-points) to 77 s (90 atoms, 12 k-points) on 16 vCPUs (AMD EPYC), summing to 6.5 min.", "Our DFT code, r²SCAN single point, 4 runs: from 18 s (18 atoms, 72 k-points) to 49 s (54 atoms, 4 k-points, cell with vacuum) on 4 vCPUs (AMD EPYC), summing to 2.0 min.", "Our DFT code, r²SCAN single point with band energies, 3 runs (cell with vacuum): from 2.0 min (90 atoms, 12 k-points, bands at 16 k-points) to 3.8 min (180 atoms, 4 k-points, bands at 10 k-points) on 16 vCPUs (AMD EPYC), summing to 7.8 min.", "Our DFT code, r²SCAN single point with band energies (18 atoms, 36 k-points, bands at 1 k-point): 12 s on 4 vCPUs (AMD EPYC).", "Our DFT code, HSE06 single point with band energies (18 atoms, 36 k-points, bands at 7 k-points): 2.8 min on 16 vCPUs (AMD EPYC).", "Our DFT code, HSE06 single point (54 atoms, 4 k-points, cell with vacuum): 30 min on 16 vCPUs (AMD EPYC).", "Our DFT code, HSE06 single point, 2 runs (4 k-points, cell with vacuum): 35 min (72 atoms) and 38 min (108 atoms) on 32 vCPUs (AMD EPYC).", "Together these used 57 vCPU-hours.", "These runs were for 3 cuts of its faces together."]}}